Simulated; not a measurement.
{"formula": "CsBr", "space_group": "Pm-3m", "property": "Bader charges", "method": {"name": "r²SCAN+rVV10, with Bader's analysis of the density", "program": "our DFT code", "known_error": "In our tests on over 100 crystals, our DFT code's and VASP's mean charges of an element differed by 0.01 e in the median, and by about 0.3 e at most, in perchlorates, where our DFT code's match a calculation with all the electrons."}, "notes": ["A Bader charge is not an oxidation state: in a salt it's usually smaller, and in an alloy it also counts how the atoms share the space.", "Our own script averages the atoms' charges, and gives any maximum of the density on a bond between two like atoms of a non-metal or metalloid to those atoms.", "The remaining notes are on the crystal's structure and ground state.", "The gap of a halide in r²SCAN+rVV10 is typically 25 to 35% too narrow, by our tests."], "caution": "The crystal's structure or ground state is in some doubt; see the notes after the results.", "values": {"mean_charges_e": {"Cs": 0.83, "Br": -0.83}, "mean_basin_volumes_Å3": {"Cs": 36.5, "Br": 40.8}}, "structure": {"cell": {"a": 4.261}, "sites": [["Cs", "1a", 0, 0, 0], ["Br", "1b", 0.5, 0.5, 0.5]], "relaxed_in": "r²SCAN+rVV10", "starting_structure": "a measured one from the Crystallography Open Database"}, "ground_state": {"method": "r²SCAN+rVV10", "program": "our DFT code", "energy_above_hull_meV_per_atom": 0, "magnetic_order": "none"}, "notes_on_the_results": {"notes": ["The remaining notes are on the crystal's structure and ground state.", "Only estimates put some other structures of this formula higher, so one may still be lower. They rest on stored DFT results in our DFT code's r²SCAN, shifted by a fit to the scale of our DFT code's r²SCAN+rVV10. Only the shift depends on structures that a learned potential relaxed."]}, "run_times": {"this_property": ["Our DFT code, r²SCAN+rVV10 single point with Bader charges (2 atoms, 500 k-points): 3 s on 4 vCPUs (AMD EPYC)."]}}